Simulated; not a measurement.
{"formula": "Ca2Ni3N2", "space_group": "Cmce", "property": "electric field gradients and quadrupole couplings", "method": {"name": "r²SCAN", "program": "our DFT code", "known_error": "In our tests on 74 crystals, none a known magnet or with a U, 83 quadrupole couplings lay typically 10% from the measured ones, but small ones can be far off, and in four salts with nearly degenerate d orbitals Fe's Mössbauer splittings were mostly 1.6 to 3 times too large."}, "notes": ["The gradients are for atoms at rest. Vzz is the tensor's principal value of largest size. A coupling is the size of eQVzz/h, for the isotope's tabulated quadrupole moment Q (Stone, IAEA, INDC(NDS)-0833, 2021). A site's number counts its element's sites in the structure's order.", "The gradients are those of the magnetic state, whose order, uneven filling of the orbitals or slight distortion can give a site a gradient or an asymmetry that the structure's symmetry forbids. Where it makes a site's atoms differ, the largest is given. An NQR line leaves out the hyperfine field of that order, which would split it.", "The remaining notes are on the crystal's structure and ground state.", "r²SCAN can give a metal moments that are too large, or that the real one lacks, and can choose the wrong order."], "caution": "Some of these results are doubtful; see the notes after them.", "structure": {"cell": {"a": 7.106, "b": 9.016, "c": 6.75}, "sites": [["Ca", "8f", 0, 0.1704, 0.4053], ["Ni", "4a", 0, 0, 0], ["Ni", "8e", 0.25, 0.4186, 0.25], ["N", "8f", 0, 0.0785, 0.7452]], "relaxed_in": "r²SCAN", "starting_structure": "a guess, made by putting other elements into another crystal's structure, and relaxing or resizing it with learned potentials"}, "values": {"sites": {"Ca": {"Vzz_1e21_V_per_m2": -3.72, "asymmetry": 0.99, "isotope": "43Ca", "quadrupole_coupling_size_MHz": 3.67, "highest_NQR_line_MHz": 0.704}, "Ni1": {"Vzz_1e21_V_per_m2": -4.56, "asymmetry": 0.55, "isotope": "61Ni", "quadrupole_coupling_size_MHz": 17.8, "highest_NQR_line_MHz": 9.36}, "Ni2": {"Vzz_1e21_V_per_m2": 3.47, "asymmetry": 0.93, "isotope": "61Ni", "quadrupole_coupling_size_MHz": 13.6, "highest_NQR_line_MHz": 7.71}, "N": {"Vzz_1e21_V_per_m2": 1.49, "asymmetry": 0.72, "Vzz_axis": "at 89° to its shortest bond (to Ni)", "isotope": "14N", "quadrupole_coupling_size_MHz": 0.737, "highest_NQR_line_MHz": 0.686}}}, "ground_state": {"method": "r²SCAN", "program": "our DFT code", "energy_above_hull_meV_per_atom": 56, "magnetic_order": "antiferromagnetic", "kind_of_order_is_decided_in_this_method": false}, "notes_on_the_results": {"notes": ["By Löwdin's projections, N's p orbital along the axis of Vzz holds 1.46 electrons, and the two across it 1.48 each on average. These counts move charge from anions to cations, so they compare only between sites with like neighbours, and to about 0.03 electron. In our tests an imbalance of under 0.2 electron followed the gradient poorly.", "The gradient at Ni1 and Ni2 is less sure than the known error says. In our repeats of gradients over 0.3 × 10²¹ V/m² that passed our other checks, our DFT code's and VASP's sizes differed by over a quarter at 17 of 48 sites of Ni and 12 of 44 of Ir, against 4% of all others.", "At Ca, Ni1 and Ni2, a coarser mesh of k-points may change the gradient by up to a quarter, or by 0.04 × 10²¹ V/m² where it is small.", "Where the asymmetry is near 1, Vzz's sign and axis say little.", "The remaining notes are on the crystal's structure and ground state.", "The magnetic order is undecided, since the lowest states are too close to rank with confidence.", "Without a U, r²SCAN may turn an insulating nitride with moments into a metal: in our tests HSE06 opened a gap of over 0.3 eV in 12 of 40 such metals."]}, "run_times": {"this_property": ["Our DFT code, r²SCAN single point with electric field gradients, 2 runs (28 atoms, spin-polarised): 42 s (120 k-points) and 1.9 min (240 k-points) on 16 vCPUs (Intel Xeon).", "Our DFT code, r²SCAN single point (28 atoms, 216 k-points, spin-polarised): 61 s on 16 vCPUs (AMD EPYC).", "Together these used 58 vCPU-minutes."]}}